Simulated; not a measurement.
{"formula": "GeAs2Te4", "space_group": "Pnma", "property": "electric field gradients and quadrupole couplings", "method": {"name": "r²SCAN+rVV10", "program": "dft", "known_error": "In our tests on 74 crystals, 83 quadrupole couplings of various elements lay typically 10% from the measured ones, and within 25% four times in five, though small ones can be far off."}, "notes": ["The gradients are for atoms at rest. Vzz is the tensor's principal value of largest size. A coupling is the size of eQVzz/h, for the isotope's tabulated quadrupole moment Q (Stone, IAEA, INDC(NDS)-0833, 2021). A site's number counts its element's sites in the structure's order.", "Spin–orbit coupling is left out, which can move the gradients at and beside Te. In our tests it moved some heavy elements' by next to nothing, and Bi's in Bi₂Se₃ by over half.", "The remaining notes are on the crystal's structure and ground state.", "Without spin–orbit coupling, a narrow gap in r²SCAN+rVV10 of a compound of Sb, Te, Hg or Tl can be too wide as well as too narrow."], "structure": {"cell": {"a": 14.065, "b": 4.063, "c": 14.317}, "sites": [["Ge", "4c", 0.0985, 0.25, 0.0616], ["As", "4c", 0.3024, 0.25, 0.3261], ["As", "4c", 0.4027, 0.25, 0.9403], ["Te", "4c", 0.0323, 0.25, 0.8829], ["Te", "4c", 0.2404, 0.25, 0.4999], ["Te", "4c", 0.3071, 0.25, 0.7566], ["Te", "4c", 0.4742, 0.25, 0.1225]], "relaxed_in": "r²SCAN+rVV10", "starting_structure": "a calculated one from the Alexandria database"}, "values": {"sites": {"Ge": {"Vzz_1e21_V_per_m2": -4.61, "asymmetry": 0.14, "isotope": "73Ge", "quadrupole_coupling_size_MHz": 21.8, "highest_NQR_line_MHz": 3.64}, "As1": {"Vzz_1e21_V_per_m2": -9.59, "asymmetry": 0.07, "Vzz_axis": "at 38° to its shortest bond (to Te)", "isotope": "75As", "quadrupole_coupling_size_MHz": 72.1, "highest_NQR_line_MHz": 36.1}, "As2": {"Vzz_1e21_V_per_m2": 3.06, "asymmetry": 0.76, "Vzz_axis": "at 47° to its shortest bond (to Te)", "isotope": "75As", "quadrupole_coupling_size_MHz": 23.0, "highest_NQR_line_MHz": 12.6}, "Te1": {"Vzz_1e21_V_per_m2": 6.17, "asymmetry": 0.06}, "Te2": {"Vzz_1e21_V_per_m2": 31.0, "asymmetry": 0.39}, "Te3": {"Vzz_1e21_V_per_m2": -29.8, "asymmetry": 0.63}, "Te4": {"Vzz_1e21_V_per_m2": 6.27, "asymmetry": 0.32}}}, "ground_state": {"method": "r²SCAN+rVV10", "program": "dft", "energy_above_hull_meV_per_atom": 29, "magnetic_order": "none"}, "notes_on_the_results": {"notes": ["By Löwdin's projections, As1's p orbital along the axis of Vzz holds 1.11 electrons, and the two across it 0.98 each on average; As2's p orbital along the axis of Vzz holds 0.97 electrons, and the two across it 1.01 each on average. These counts move charge from anions to cations, so they compare only between sites with like neighbours, and to about 0.03 electron. In our tests an imbalance of under 0.2 electron followed the gradient poorly.", "The remaining notes are on the crystal's structure and ground state.", "Another structure of this formula, one from the Materials Project in space group R-3m, whose strongest bonds, judged by their lengths, form layers, lies 6 meV per atom below the crystal."]}, "run_times": {"this_property": ["r²SCAN+rVV10 single point with electric field gradients (28 atoms, 48 k-points): 30 s on 16 vCPUs (AMD EPYC).", "r²SCAN+rVV10 single point (28 atoms, 48 k-points): 47 s on 16 vCPUs (AMD EPYC).", "Together these used 21 vCPU-minutes."]}}